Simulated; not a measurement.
{"formula": "B2SO6", "space_group": "Ibam", "property": "spin–orbit splittings at the band edges", "method": {"name": "r²SCAN with spin–orbit coupling", "program": "dft", "known_error": "In our tests on 11 semiconductors with no atom heavier than tellurium, r²SCAN's split-off energies were typically 5% under the measured ones (in Carrier and Wei, arXiv:cond-mat/0403409), while its gaps are usually too narrow, and its spin splittings have had only one test against measurement (Sakano et al., arXiv:1205.3005)."}, "notes": ["The bands, and so the gap, were made self-consistent with spin–orbit coupling, with no atom moved.", "The crystal has an inversion, which with time reversal keeps every level twofold, so no band's spins are split.", "The remaining notes are on the crystal's structure and ground state.", "The gap in r²SCAN is typically 20 to 30% too narrow, by our tests."], "values": {"r²SCAN_gap_without_the_coupling_eV": 7.41, "r²SCAN_gap_with_the_coupling_eV": 7.41, "valence_top_at": "Γ", "conduction_bottom_at": "Γ", "valence_spin_splitting_meV": 0, "valence_spin_splitting_coefficient_α_eV_Å": 0, "conduction_spin_splitting_meV": 0, "conduction_spin_splitting_coefficient_α_eV_Å": 0}, "structure": {"cell": {"a": 4.415, "b": 9.622, "c": 8.169}, "sites": [["B", "8j", 0.1111, 0.1844, 0], ["S", "4a", 0, 0, 0.25], ["O", "8j", 0.1998, 0.7979, 0], ["O", "16k", 0.2054, 0.0861, 0.1488]], "relaxed_in": "r²SCAN", "starting_structure": "a calculated one from the Alexandria database"}, "ground_state": {"method": "r²SCAN", "program": "dft", "energy_above_hull_meV_per_atom": 34, "magnetic_order": "none"}, "notes_on_the_results": {"notes": ["Without the coupling, neither edge is a threefold level that lies clear of the other bands, so no split-off energy is given."]}, "run_times": {"this_property": ["r²SCAN+SOC single point with band energies (18 atoms, 72 k-points, with a search for the band edges over many further k-points): 13 s on 16 vCPUs (AMD EPYC)."]}}